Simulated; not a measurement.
{"series": "Responses to fields and strains: GaN with 4 Gd on cation sites, in a cell of 48 formula units, as a film", "what_changes": "the strain", "about": "These values are gathered from the members' own records, and the series may have further members that aren't given here. A pair of members is compared in the methods that have both. The methods disagree on it if two put it in opposite orders, each by more than any stated margin, and it's otherwise too close to tell if one is within that margin. Signs are counted likewise. A percentage is null where the mean size is within the margin. Agreement between methods doesn't show that they're right.", "quantities": [{"quantity": "the wurtzite phase's static permittivity along c", "methods_and_checks": ["DFT, for one domain at 0 K, from structures that the learned potential PET-MAD proposed. Each functional has its own relaxations. Against measurements, the static permittivity of stress-free cells in r²SCAN+rVV10 had errors of +0 to +1% (2 values) in GaN."], "members": [{"member": "-3%", "r²SCAN+rVV10": 11.06, "r²SCAN": 11.16, "PBEsol": 11.67, "LDA": 11.23}, {"member": "-2%", "r²SCAN+rVV10": 11.21, "r²SCAN": 11.31, "PBEsol": 11.83, "LDA": 11.38}, {"member": "-1%", "r²SCAN+rVV10": 11.4, "r²SCAN": 11.5, "PBEsol": 12.05, "LDA": 11.58}, {"member": "0%", "r²SCAN+rVV10": 11.61, "r²SCAN": 11.71, "PBEsol": 12.31, "LDA": 11.83}, {"member": "1%", "r²SCAN+rVV10": 11.84, "r²SCAN": 11.93, "PBEsol": 12.58, "LDA": 12.09}, {"member": "2%", "r²SCAN+rVV10": 12.07, "r²SCAN": 12.14, "PBEsol": 12.86, "LDA": 12.36}, {"member": "3%", "r²SCAN+rVV10": 12.27, "r²SCAN": 12.34, "PBEsol": 13.13, "LDA": 12.61}], "agreement": {"margin": 0.05, "all methods": {"on_each_member's_sign": {"agree": 7, "disagree": 0}, "on_each_pair's_order": {"agree": 21, "disagree": 0}}, "r²SCAN against r²SCAN+rVV10": {"on_each_member's_sign": {"agree": 7, "disagree": 0}, "on_each_pair's_order": {"agree": 21, "disagree": 0}, "mean_difference": 0.09, "mean_absolute_difference_as_percent_of_the_mean_size": 0.8, "mean_absolute_difference_in_changes_between_members_as_percent_of_their_mean_size": 2.8}, "PBEsol against r²SCAN+rVV10": {"on_each_member's_sign": {"agree": 7, "disagree": 0}, "on_each_pair's_order": {"agree": 21, "disagree": 0}, "mean_difference": 0.71, "mean_absolute_difference_as_percent_of_the_mean_size": 6.1, "mean_absolute_difference_in_changes_between_members_as_percent_of_their_mean_size": 20.4}, "LDA against r²SCAN+rVV10": {"on_each_member's_sign": {"agree": 7, "disagree": 0}, "on_each_pair's_order": {"agree": 21, "disagree": 0}, "mean_difference": 0.231, "mean_absolute_difference_as_percent_of_the_mean_size": 2.0, "mean_absolute_difference_in_changes_between_members_as_percent_of_their_mean_size": 14.2}}}, {"quantity": "the wurtzite phase's e33, in C/m²", "methods_and_checks": ["DFT, for one domain at 0 K, from structures that the learned potential PET-MAD proposed. Each functional has its own relaxations. This quantity wasn't checked against measurements in GaN."], "members": [{"member": "-3%", "r²SCAN+rVV10": 0.52, "r²SCAN": 0.46, "PBEsol": 0.48, "LDA": 0.55}, {"member": "-2%", "r²SCAN+rVV10": 0.7, "r²SCAN": 0.64, "PBEsol": 0.66, "LDA": 0.73}, {"member": "-1%", "r²SCAN+rVV10": 0.88, "r²SCAN": 0.81, "PBEsol": 0.85, "LDA": 0.92}, {"member": "0%", "r²SCAN+rVV10": 1.04, "r²SCAN": 0.98, "PBEsol": 1.02, "LDA": 1.09}, {"member": "1%", "r²SCAN+rVV10": 1.2, "r²SCAN": 1.13, "PBEsol": 1.19, "LDA": 1.26}, {"member": "2%", "r²SCAN+rVV10": 1.34, "r²SCAN": 1.27, "PBEsol": 1.34, "LDA": 1.41}, {"member": "3%", "r²SCAN+rVV10": 1.47, "r²SCAN": 1.4, "PBEsol": 1.48, "LDA": 1.54}], "agreement": {"margin": 0.015, "all methods": {"on_each_member's_sign": {"agree": 7, "disagree": 0}, "on_each_pair's_order": {"agree": 21, "disagree": 0}}, "r²SCAN against r²SCAN+rVV10": {"on_each_member's_sign": {"agree": 7, "disagree": 0}, "on_each_pair's_order": {"agree": 21, "disagree": 0}, "mean_difference": -0.0657, "mean_absolute_difference_as_percent_of_the_mean_size": 6.4, "mean_absolute_difference_in_changes_between_members_as_percent_of_their_mean_size": 1.3}, "PBEsol against r²SCAN+rVV10": {"on_each_member's_sign": {"agree": 7, "disagree": 0}, "on_each_pair's_order": {"agree": 21, "disagree": 0}, "mean_difference": -0.0186, "mean_absolute_difference_as_percent_of_the_mean_size": 2.1, "mean_absolute_difference_in_changes_between_members_as_percent_of_their_mean_size": 5.6}, "LDA against r²SCAN+rVV10": {"on_each_member's_sign": {"agree": 7, "disagree": 0}, "on_each_pair's_order": {"agree": 21, "disagree": 0}, "mean_difference": 0.05, "mean_absolute_difference_as_percent_of_the_mean_size": 4.9, "mean_absolute_difference_in_changes_between_members_as_percent_of_their_mean_size": 4.9}}}, {"quantity": "the wurtzite phase's d33 with its plane clamped, in pm/V", "methods_and_checks": ["DFT, for one domain at 0 K, from structures that the learned potential PET-MAD proposed. Each functional has its own relaxations. This quantity wasn't checked against measurements in GaN."], "members": [{"member": "-3%", "r²SCAN+rVV10": 1.33, "r²SCAN": 1.19, "PBEsol": 1.29, "LDA": 1.38}, {"member": "-2%", "r²SCAN+rVV10": 1.89, "r²SCAN": 1.74, "PBEsol": 1.89, "LDA": 1.96}, {"member": "-1%", "r²SCAN+rVV10": 2.49, "r²SCAN": 2.33, "PBEsol": 2.55, "LDA": 2.59}, {"member": "0%", "r²SCAN+rVV10": 3.11, "r²SCAN": 2.94, "PBEsol": 3.24, "LDA": 3.24}, {"member": "1%", "r²SCAN+rVV10": 3.74, "r²SCAN": 3.57, "PBEsol": 3.95, "LDA": 3.91}, {"member": "2%", "r²SCAN+rVV10": 4.36, "r²SCAN": 4.19, "PBEsol": 4.66, "LDA": 4.58}, {"member": "3%", "r²SCAN+rVV10": 5.0, "r²SCAN": 4.83, "PBEsol": 5.38, "LDA": 5.24}], "agreement": {"margin": 0.05, "all methods": {"on_each_member's_sign": {"agree": 7, "disagree": 0}, "on_each_pair's_order": {"agree": 21, "disagree": 0}}, "r²SCAN against r²SCAN+rVV10": {"on_each_member's_sign": {"agree": 7, "disagree": 0}, "on_each_pair's_order": {"agree": 21, "disagree": 0}, "mean_difference": -0.161, "mean_absolute_difference_as_percent_of_the_mean_size": 5.2, "mean_absolute_difference_in_changes_between_members_as_percent_of_their_mean_size": 0.8}, "PBEsol against r²SCAN+rVV10": {"on_each_member's_sign": {"agree": 7, "disagree": 0}, "on_each_pair's_order": {"agree": 21, "disagree": 0}, "mean_difference": 0.149, "mean_absolute_difference_as_percent_of_the_mean_size": 5.1, "mean_absolute_difference_in_changes_between_members_as_percent_of_their_mean_size": 11.7}, "LDA against r²SCAN+rVV10": {"on_each_member's_sign": {"agree": 7, "disagree": 0}, "on_each_pair's_order": {"agree": 21, "disagree": 0}, "mean_difference": 0.14, "mean_absolute_difference_as_percent_of_the_mean_size": 4.5, "mean_absolute_difference_in_changes_between_members_as_percent_of_their_mean_size": 5.5}}}, {"quantity": "the wurtzite phase's thickness coupling kt², in %", "methods_and_checks": ["DFT, for one domain at 0 K, from structures that the learned potential PET-MAD proposed. Each functional has its own relaxations. This quantity wasn't checked against measurements in GaN."], "members": [{"member": "-3%", "r²SCAN+rVV10": 0.7, "r²SCAN": 0.5, "PBEsol": 0.6, "LDA": 0.8}, {"member": "-2%", "r²SCAN+rVV10": 1.3, "r²SCAN": 1.1, "PBEsol": 1.2, "LDA": 1.4}, {"member": "-1%", "r²SCAN+rVV10": 2.1, "r²SCAN": 1.8, "PBEsol": 2.0, "LDA": 2.3}, {"member": "0%", "r²SCAN+rVV10": 3.1, "r²SCAN": 2.7, "PBEsol": 3.0, "LDA": 3.3}, {"member": "1%", "r²SCAN+rVV10": 4.1, "r²SCAN": 3.7, "PBEsol": 4.0, "LDA": 4.4}, {"member": "2%", "r²SCAN+rVV10": 5.2, "r²SCAN": 4.7, "PBEsol": 5.2, "LDA": 5.6}, {"member": "3%", "r²SCAN+rVV10": 6.3, "r²SCAN": 5.8, "PBEsol": 6.4, "LDA": 6.7}], "agreement": {"margin": 0.15, "all methods": {"on_each_member's_sign": {"agree": 7, "disagree": 0}, "on_each_pair's_order": {"agree": 21, "disagree": 0}}, "r²SCAN against r²SCAN+rVV10": {"on_each_member's_sign": {"agree": 7, "disagree": 0}, "on_each_pair's_order": {"agree": 21, "disagree": 0}, "mean_difference": -0.357, "mean_absolute_difference_as_percent_of_the_mean_size": 11.0, "mean_absolute_difference_in_changes_between_members_as_percent_of_their_mean_size": 6.0}, "PBEsol against r²SCAN+rVV10": {"on_each_member's_sign": {"agree": 7, "disagree": 0}, "on_each_pair's_order": {"agree": 21, "disagree": 0}, "mean_difference": -0.0571, "mean_absolute_difference_as_percent_of_the_mean_size": 2.6, "mean_absolute_difference_in_changes_between_members_as_percent_of_their_mean_size": 3.0}, "LDA against r²SCAN+rVV10": {"on_each_member's_sign": {"agree": 7, "disagree": 0}, "on_each_pair's_order": {"agree": 21, "disagree": 0}, "mean_difference": 0.243, "mean_absolute_difference_as_percent_of_the_mean_size": 7.5, "mean_absolute_difference_in_changes_between_members_as_percent_of_their_mean_size": 6.0}}}, {"quantity": "the wurtzite phase's C33, in GPa", "methods_and_checks": ["DFT, for one domain at 0 K, from structures that the learned potential PET-MAD proposed. Each functional has its own relaxations. Against measurements, the stiffness of stress-free cells in r²SCAN+rVV10 had errors of −2 to +5% (5 values) in GaN."], "members": [{"member": "-3%", "r²SCAN+rVV10": 392.0, "r²SCAN": 387.0, "PBEsol": 372.0, "LDA": 397.0}, {"member": "-2%", "r²SCAN+rVV10": 371.0, "r²SCAN": 367.0, "PBEsol": 351.0, "LDA": 375.0}, {"member": "-1%", "r²SCAN+rVV10": 353.0, "r²SCAN": 349.0, "PBEsol": 332.0, "LDA": 355.0}, {"member": "0%", "r²SCAN+rVV10": 336.0, "r²SCAN": 332.0, "PBEsol": 316.0, "LDA": 338.0}, {"member": "1%", "r²SCAN+rVV10": 321.0, "r²SCAN": 317.0, "PBEsol": 301.0, "LDA": 322.0}, {"member": "2%", "r²SCAN+rVV10": 307.0, "r²SCAN": 304.0, "PBEsol": 287.0, "LDA": 307.0}, {"member": "3%", "r²SCAN+rVV10": 293.0, "r²SCAN": 290.0, "PBEsol": 274.0, "LDA": 294.0}], "agreement": {"margin": 1.5, "all methods": {"on_each_member's_sign": {"agree": 7, "disagree": 0}, "on_each_pair's_order": {"agree": 21, "disagree": 0}}, "r²SCAN against r²SCAN+rVV10": {"on_each_member's_sign": {"agree": 7, "disagree": 0}, "on_each_pair's_order": {"agree": 21, "disagree": 0}, "mean_difference": -3.86, "mean_absolute_difference_as_percent_of_the_mean_size": 1.1, "mean_absolute_difference_in_changes_between_members_as_percent_of_their_mean_size": 1.8}, "PBEsol against r²SCAN+rVV10": {"on_each_member's_sign": {"agree": 7, "disagree": 0}, "on_each_pair's_order": {"agree": 21, "disagree": 0}, "mean_difference": -20.0, "mean_absolute_difference_as_percent_of_the_mean_size": 5.9, "mean_absolute_difference_in_changes_between_members_as_percent_of_their_mean_size": 1.3}, "LDA against r²SCAN+rVV10": {"on_each_member's_sign": {"agree": 7, "disagree": 0}, "on_each_pair's_order": {"agree": 21, "disagree": 0}, "mean_difference": 2.14, "mean_absolute_difference_as_percent_of_the_mean_size": 0.6, "mean_absolute_difference_in_changes_between_members_as_percent_of_their_mean_size": 4.8}}}]}